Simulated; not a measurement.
{"formula": "La3Y2In3", "space_group": "Immm", "property": "orbital make-up of the electronic states", "method": {"name": "r²SCAN, with Löwdin's projections of the states", "program": "our DFT code", "known_error": "In our tests on 61 crystals, our DFT code and VASP agreed within 0.05 eV on a centre and 1 point on a share nine times in ten, but another choice of orbitals often changes a share by 10 to 60% of itself, and typically moves a centre by 0.1 eV, or by 0.3 for an early metal's d and 0.7 for a metal's p."}, "notes": ["Our DFT code projects the states on free atoms' orbitals, made orthogonal by Löwdin's method, and our own script averages over energy, so counts and shares are approximate.", "A shell's centre is the mean energy of the middle 80% of its filled states, over all its element's atoms, and its marks are the means around their 10% and 90% points. Its count includes its share of the bonds, so a formally empty shell has one too.", "Energies are from the Fermi level, and states are counted down to −12 eV, or −17 for La 5d, Y 4d, In 5s and In 5p. A shell may have gaps between its marks, so its centre is a mean and needn't be a level. Weight in a distant band can pull a mark far out, and the centre too.", "Densities of states are of both spins, and are converged to about 5%, except beside narrow peaks and in dips. Those at the Fermi level are averaged over about 0.1 eV, so beside a steep edge they take in its tail.", "The rest of the states lies in shells that aren't named, such as most elements' outer s, or in no orbital, as between the atoms. Most metals' empty p shells aren't projected on, so their neighbours' counts and shares take in part of that weight.", "The d shells of La and Y are wide enough to take in part of the neighbours' states, so their weight in the filled states and at the Fermi level can be too high.", "The f shell of La is empty in the free atom, so its count is mixed in from other states, and its weight in the filled states and at the Fermi level depends much on the projection.", "These states are calculated without spin–orbit coupling, which would split In 5p."], "structure": {"cell": {"a": 3.932, "b": 5.597, "c": 23.033}, "sites": [["La", "2a", 0, 0, 0], ["La", "4j", 0.5, 0, 0.3791], ["Y", "4i", 0, 0, 0.2343], ["In", "2c", 0.5, 0.5, 0], ["In", "4j", 0.5, 0, 0.1262]], "relaxed_in": "r²SCAN", "starting_structure": "a calculated one from the Alexandria database"}, "values": {"filled_shells": {"La 5d": {"electrons_per_atom": 2.2, "centre_eV": -1.49, "lower_mark_eV": -5.0, "upper_mark_eV": -0.2}, "La 4f": {"electrons_per_atom": 0.1, "centre_eV": -0.87, "lower_mark_eV": -3.0, "upper_mark_eV": -0.1}, "Y 4d": {"electrons_per_atom": 2.0, "centre_eV": -0.94, "lower_mark_eV": -3.0, "upper_mark_eV": -0.2}, "In 5s": {"electrons_per_atom": 1.2, "centre_eV": -5.39, "lower_mark_eV": -6.2, "upper_mark_eV": -3.6}, "In 5p": {"electrons_per_atom": 2.1, "centre_eV": -1.46, "lower_mark_eV": -3.2, "upper_mark_eV": -0.3}}, "states_at_the_fermi_level_per_eV_per_atom": 1.15, "mean_states_per_eV_per_atom_in_ranges_from_the_fermi_level": {"−1.5 to 0 eV": 0.93, "−0.3 to 0 eV": 1.18, "0 to 0.3 eV": 0.72, "0 to 1.5 eV": 1.22}, "shares_at_the_fermi_level_percent": {"La 5d": 44, "Y 4d": 23, "In 5p": 19, "La 4f": 4, "In 5s": 2, "the rest": 8}, "states_at_the_fermi_level_per_eV_per_atom_of_its_element": {"La 5d": 1.34, "La 4f": 0.11, "Y 4d": 1.08, "In 5s": 0.052, "In 5p": 0.58}}, "ground_state": {"method": "r²SCAN", "program": "our DFT code", "energy_above_hull_meV_per_atom": 85, "magnetic_order": "none"}, "notes_on_the_results": {"notes": ["Within 1.5 eV of the Fermi level the density of states, per eV and atom and averaged over about 0.1 eV, is highest (2.00) at +1.15 eV. Within 1.5 eV of the Fermi level it is lowest (0.58) at +0.20 eV."]}, "run_times": {"this_property": ["Our DFT code, r²SCAN single point with density of states (8 atoms, 9×9×9 k-mesh, 17×17×17 k-mesh for the density of states): 63 s on 16 vCPUs (AMD EPYC)."]}}